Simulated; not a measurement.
{"formula": "InSnVF6", "space_group": "P1", "property": "electric field gradients and quadrupole couplings", "method": {"name": "r²SCAN+U+rVV10 (U = 1 eV on V)", "program": "dft", "known_error": "In our tests on 74 crystals, none a known magnet or with a U, 83 quadrupole couplings lay typically 10% from the measured ones, but small ones can be far off, and in four salts with nearly degenerate d orbitals Fe's Mössbauer splittings were mostly 1.6 to 3 times too large."}, "notes": ["The gradients are for atoms at rest. Vzz is the tensor's principal value of largest size. A coupling is the size of eQVzz/h, for the isotope's tabulated quadrupole moment Q (Stone, IAEA, INDC(NDS)-0833, 2021). A site's number counts its element's sites in the structure's order.", "Spin–orbit coupling is left out, which can move the gradients at and beside In and Sn. In our tests it moved some heavy elements' by next to nothing, and Bi's in Bi₂Se₃ by over half.", "The gradients are those of the magnetic state, whose order, uneven filling of the orbitals or slight distortion can give a site a gradient or an asymmetry that the structure's symmetry forbids. Where it makes a site's atoms differ, the largest is given. An NQR line leaves out the hyperfine field of that order, which would split it.", "The remaining notes are on the crystal's structure and ground state.", "In our tests on five chlorides and bromides, the gap in r²SCAN with a U was up to 1.5 eV too narrow. We have tested no fluoride, whose gap may be several eV too narrow.", "r²SCAN+U+rVV10 can choose the wrong magnetic order, or give one to a crystal that really has none."], "caution": "Some of these results are doubtful; see the notes after them.", "values": {"sites": {"In": {"Vzz_1e21_V_per_m2": -4.93, "asymmetry": 0.18, "Vzz_axis": "at 18° to its shortest bond (to F)", "isotope": "115In", "quadrupole_coupling_size_MHz": 92.1, "highest_NQR_line_MHz": 15.3}, "Sn": {"Vzz_1e21_V_per_m2": -16.2, "asymmetry": 0.2}, "V": {"Vzz_1e21_V_per_m2": -8.53, "asymmetry": 0.29, "isotope": "51V", "quadrupole_coupling_size_MHz": 10.7, "highest_NQR_line_MHz": 2.28}, "F1": {"Vzz_1e21_V_per_m2": 7.97, "asymmetry": 0.5}, "F2": {"Vzz_1e21_V_per_m2": 5.65, "asymmetry": 0.95}, "F3": {"Vzz_1e21_V_per_m2": -6.73, "asymmetry": 0.33}, "F4": {"Vzz_1e21_V_per_m2": 6.3, "asymmetry": 0.71}, "F5": {"Vzz_1e21_V_per_m2": 5.42, "asymmetry": 0.79}, "F6": {"Vzz_1e21_V_per_m2": -6.68, "asymmetry": 0.66}}}, "structure": {"cell": {"a": 4.821, "b": 5.713, "c": 5.623, "alpha": 114.36, "beta": 88.95, "gamma": 91.22}, "sites": [["In", "1a", 0, 0, 0], ["Sn", "1a", 0.4684, 0.331, 0.6518], ["V", "1a", 0.5683, 0.6702, 0.3449], ["F", "1a", 0.2888, 0.8154, 0.2246], ["F", "1a", 0.3854, 0.7736, 0.6814], ["F", "1a", 0.3785, 0.3293, 0.2545], ["F", "1a", 0.7585, 0.0163, 0.4694], ["F", "1a", 0.7595, 0.5447, 0.016], ["F", "1a", 0.808, 0.5083, 0.514]], "relaxed_in": "r²SCAN+U+rVV10 (U = 1 eV on V)", "starting_structure": "a calculated one from the Alexandria database"}, "ground_state": {"method": "r²SCAN+U+rVV10", "program": "dft", "energy_above_hull_meV_per_atom": 80, "magnetic_order": "ferromagnetic", "kind_of_order_is_decided_in_this_method": false}, "notes_on_the_results": {"notes": ["By Löwdin's projections, In's p orbital along the axis of Vzz holds 0.26 electrons, and the two across it 0.20 each on average. These counts move charge from anions to cations, so they compare only between sites with like neighbours, and to about 0.03 electron. In our tests an imbalance of under 0.2 electron followed the gradient poorly.", "Where the asymmetry is near 1, Vzz's sign and axis say little.", "The remaining notes are on the crystal's structure and ground state.", "The crystal's relaxation moved far from the starting structure.", "The magnetic order is undecided, since the lowest states are too close to rank with confidence.", "The gap depends on the order: in r²SCAN+U+rVV10 and on the same k-points, another state, with opposed spins and no net moment, has a gap that is 0.08 eV wider.", "The electrons with a U may settle in several states, and this is the lowest that a search found in this cell."]}, "run_times": {"this_property": ["r²SCAN+U+rVV10 single point with electric field gradients (9 atoms, 288 k-points, spin-polarised): 48 s on 16 vCPUs (AMD EPYC).", "r²SCAN+U+rVV10 single point (9 atoms, 288 k-points, spin-polarised): 46 s on 16 vCPUs (AMD EPYC).", "Together these used 25 vCPU-minutes."]}}